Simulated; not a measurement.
{"formula": "Hf7ZrO16", "space_group": "P1", "property": "surface energy and band edges", "of": {"face": "(0 0 1)", "terminations": ["2 O, with 2 O at 0.51 Å, 2 Hf at 1.04 Å, 2 Hf at 1.38 Å, 2 O at 1.91 Å, 2 O at 2.43 Å, 2 O at 2.62 Å, 2 O at 3.14 Å and HfZr at 3.67 Å beneath it as cut", "2 O, with 2 O at 0.52 Å, 2 Hf at 1.05 Å and HfZr at 1.39 Å beneath it as cut"]}, "method": {"name": "r²SCAN on a slab, with HSE06 for the band edges that are marked so", "program": "dft", "known_error": "In our tests on ten faces, ionisation energies were on average 0.4 eV off in HSE06 and 0.8 in r²SCAN, and up to 1.1 and 1.7 too low (MgO), and seven faces' affinities 0.3 and 0.4 eV off on average, and up to 0.9 and 1.2; the surface energy is untested."}, "notes": ["The band edges are the crystal's own, and leave out the face's states in the gap, which either side may hold.", "The cut parts a slightly buckled plane of atoms, and a face that ends in the whole plane can have very different values.", "The cut breaks 21.6 Hf–O (2.14 to 2.25 Å) and 2.0 Zr–O (2.26 Å) bonds per nm², for the two new faces together.", "The slab's two sides differ, so its energy and stress are their means, and any pair of numbers is in the order of the terminations.", "The slab is bare and stoichiometric. A learned potential (PET-OMat) chose its cut and starting positions, from which r²SCAN relaxed it, with its middle held. A reconstruction may have been missed.", "The values leave out spin–orbit coupling.", "The remaining notes are on the crystal's structure and ground state.", "The gap in r²SCAN is typically 20 to 30% too narrow, by our tests."], "values": {"mean_surface_energy_J_per_m2": 1.69, "ionisation_energy_eV": [8.03, 7.88], "electron_affinity_eV": [3.26, 3.11], "ionisation_energy_hse06_eV": [8.79, 8.64], "electron_affinity_hse06_eV": [2.88, 2.73], "filled_surface_states_above_valence_top_eV": 0.45, "empty_surface_states_below_conduction_bottom_eV": 0.3, "mean_tensile_surface_stress_averaged_over_directions_N_per_m": 2.0, "outer_atoms_move_out_from_slab_middle_A": [{"O": -0.15}, {"O": -0.16}]}, "structure": {"cell": {"a": 7.137, "b": 7.146, "c": 7.276, "alpha": 119.25, "beta": 119.16, "gamma": 90.33}, "sites": [["Hf", "1a", 0, 0, 0], ["Hf", "1a", 0.0167, 0.0165, 0.4999], ["Hf", "1a", 0.0326, 0.5323, 0.5653], ["Hf", "1a", 0.0493, 0.5493, 0.065], ["Hf", "1a", 0.4997, 0.4991, 0.0001], ["Hf", "1a", 0.5324, 0.0313, 0.5646], ["Hf", "1a", 0.5497, 0.0486, 0.0646], ["Zr", "1a", 0.5174, 0.5161, 0.5013], ["O", "1a", 0.0004, 0.8604, 0.6645], ["O", "1a", 0.1216, 0.3709, 0.7642], ["O", "1a", 0.1782, 0.928, 0.3012], ["O", "1a", 0.1861, 0.5481, 0.398], ["O", "1a", 0.3207, 0.1787, 0.1639], ["O", "1a", 0.3693, 0.7268, 0.8975], ["O", "1a", 0.389, 0.1384, 0.8005], ["O", "1a", 0.4096, 0.6602, 0.2634], ["O", "1a", 0.5011, 0.359, 0.6654], ["O", "1a", 0.6224, 0.8726, 0.7653], ["O", "1a", 0.6784, 0.4272, 0.2992], ["O", "1a", 0.6877, 0.0481, 0.3991], ["O", "1a", 0.8202, 0.6811, 0.1643], ["O", "1a", 0.8688, 0.2279, 0.8988], ["O", "1a", 0.8918, 0.6402, 0.802], ["O", "1a", 0.9104, 0.1598, 0.2646]], "relaxed_in": "r²SCAN", "starting_structure": "an ordered model of a disordered alloy, made by putting other elements into a structure from the Materials Project or the Crystallography Open Database and relaxing it with the learned potential PET-OMat", "slab": {"atoms": 72, "thickness_A": 15.8, "surface_cell": {"a": 7.14, "b": 7.15, "gamma": 90.3}}}, "ground_state": {"method": "r²SCAN", "program": "dft", "energy_above_hull_meV_per_atom": 20, "magnetic_order": "none"}, "notes_on_the_results": {"notes": ["Another cut of this face gives 1.67 J/m², as the mean of its two sides."]}, "run_times": {"this_property": ["The learned potential PET-OMat, first guess at the structure, which DFT may not use (24 atoms): 11 s on 4 vCPUs (Intel Xeon).", "The learned potential PET-OMat, screening and relaxations of candidate slabs, 6 runs (at most 128 atoms): from 76 s (1 face) to 4.9 min (13 faces) on 16 vCPUs, summing to 19 min.", "r²SCAN single point, 49 runs: from 21 s (96 atoms, 2 k-points, cell with vacuum) to 22 min (144 atoms, 40 k-points, cell with vacuum) on 16 vCPUs (AMD EPYC), summing to 3.9 h.", "r²SCAN single point, 8 runs: from 21 s to 46 s (both of those: 24 atoms, 45 k-points) on 4 vCPUs (AMD EPYC), summing to 4.4 min.", "r²SCAN relaxation in a fixed cell, 8 runs (cell with vacuum): from 30 s (48 atoms, 9 k-points, 5 steps) to 6.1 min (144 atoms, 6 k-points, 8 steps) on 16 vCPUs (AMD EPYC), summing to 16 min.", "r²SCAN single point with band energies, 4 runs (cell with vacuum): from 83 s (72 atoms, 9 k-points, bands at 20 k-points) to 6.4 min (144 atoms, 6 k-points, bands at 17 k-points) on 16 vCPUs (AMD EPYC), summing to 14 min.", "r²SCAN single point with band energies (24 atoms, 3×3×3 k-mesh, bands at 1 k-point): 26 s on 4 vCPUs (AMD EPYC).", "HSE06 single point with band energies (24 atoms, 3×3×3 k-mesh, bands at 3 k-points): 58 s on 16 vCPUs (AMD EPYC).", "HSE06 single point, 3 runs (cell with vacuum): from 12 min (48 atoms, 4 k-points) to 97 min (96 atoms, 2 k-points) on 16 vCPUs (AMD EPYC), summing to 2.0 h.", "HSE06 single point, unfinished (72 atoms, 4 k-points, cell with vacuum): 5.0 h on 16 vCPUs (AMD EPYC).", "Together these used 190 vCPU-hours.", "These runs were for 15 cuts of its faces together."]}}